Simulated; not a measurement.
{"formula": "BaN2", "space_group": "C2/c", "property": "vacancy", "of": {"defect": "N vacancy", "charge": 0}, "method": {"name": "r²SCAN supercell, relaxed in a fixed cell", "program": "dft", "known_error": "In 25 pure metals the vacancy's energy was 0.3 eV from the measured one on average and up to 1.1 eV off; no alloy or metallic compound was checked, and of magnetic compounds only two oxides, whose O vacancies were 0.3 and 0.9 eV too high."}, "notes": ["It is in an antiferromagnetic supercell of 60 atoms that repeats every 9.8 Å.", "In the compound the chemical potential of N is at most its element's, and wherever it is lower, the vacancy costs less by as much.", "The remaining notes are on the crystal's structure and ground state.", "r²SCAN makes azides too stable beside N₂. So an azide can seem stable though the real one would release energy by giving off N₂."], "caution": "The crystal's structure or ground state is in some doubt; see the notes after the results.", "structure": {"cell": {"a": 7.162, "b": 4.406, "c": 7.324, "beta": 105.28}, "sites": [["Ba", "4e", 0, 0.1989, 0.25], ["N", "8f", 0.2033, 0.3552, 0.9546]], "relaxed_in": "r²SCAN", "starting_structure": "a measured one from the Crystallography Open Database"}, "values": {"formation_energy_with_its_atom_put_in_its_element_eV": 1.6, "the_same_with_no_atom_moved_eV": 2.26, "element_as": "N₂ molecules", "change_of_net_moment_muB": 2.4}, "ground_state": {"method": "r²SCAN", "program": "dft", "energy_above_hull_meV_per_atom": 0, "magnetic_order": "antiferromagnetic"}, "notes_on_the_results": {"notes": ["A magnetic order or a slight distortion makes its N atoms unlike, and this is the cheapest that was calculated.", "Relaxing moves the nearest atom, N, by 0.59 Å inwards. The only distance that shortens by 0.4 Å or more, to under 3.6 Å, is Ba–N, from 3.89 to 2.92 Å.", "The vacancy is set against the supercell relaxed without it, which lies 0.10 eV under the undistorted crystal. A learned potential (PET-OMat) gave DFT its first guesses, and found no other low minimum by pushing the atoms around this vacancy. From the undistorted crystal, DFT reached the same energy. Also relaxed: another N, 0.02 eV higher (its largest move is N's 0.41 Å and its shortest new contact is Ba–N at 3.32 Å).", "The remaining notes are on the crystal's structure and ground state.", "An estimate puts this formula's other structure higher. It rests on a stored DFT result in the DFT code's r²SCAN.", "Only some starts reach its moments, and DFT often gives such a metal moments that the real one lacks, so this one's may not be real.", "In its magnetic order, a distortion strains the crystal by up to 0.3%, which is averaged out in the structure that is given."]}, "run_times": {"this_property": ["The learned potential PET-OMat, relaxations of a supercell with a vacancy (59 atoms, 2 defect positions): 56 s on 16 vCPUs (AMD EPYC).", "r²SCAN relaxation in a fixed cell, 5 runs (18 k-points, spin-polarised): from 2.6 min (60 atoms, 7 steps) to 4.3 min (59 atoms, 10 steps) on 16 vCPUs (AMD EPYC), summing to 16 min.", "r²SCAN single point, 7 runs (spin-polarised): from 10 s (12 atoms, 90 k-points) to 8.4 min (60 atoms, 144 k-points) on 16 vCPUs (AMD EPYC), summing to 24 min.", "Together these used 11 vCPU-hours.", "Its runs, timed or not, include those on the perfect crystal, but not any shared ones behind its element's energy."]}}